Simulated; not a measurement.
{"title": "The residual resistivity of amorphous Mo65O35", "composition, at.%": {"Mo": 65.0, "O": 35.0}, "series": ["The residual resistivity of amorphous Mo–O"], "method": "The Kubo–Greenwood formula, summed by our own script on the levels and velocities of plane-wave PAW DFT in VASP 6.6.1, in r²SCAN, PBEsol and LDA, all on structures that PBEsol relaxed at 520 eV on 2×2×2 k-points. Each method has one self-consistent run on each cell, on 8 other inequivalent k-points, at 400 eV, with a Gaussian smearing of 0.1 eV and the PBE PAW datasets O and Mo. The runs have no spin, and no moments were tried. A periodic cell conducts perfectly by itself, so each one's conductivity, as a mean over directions, was summed with an added scattering rate η of 0.1 to 0.5 eV (a Lorentzian's half width), and fitted to 1/(ρ + aη) + cη. The result is the cells' mean ρ, and the extrapolation is our own. The atoms are at rest, so it leaves out phonons, as well as grain boundaries, surfaces, spin–orbit coupling and localisation beyond the cell.", "structures found by": "Three glasses of 140 atoms in a cube were quenched on the learned potential PET-MAD-XS, which has no spin, with every mass set to 40 u. Each random packing was held at 4200 K for 4 ps, cooled to 1260 K at a fixed volume, in 20 ps, and then further at zero pressure. The learned potential PET-MAD relaxed its atoms, and PBEsol then relaxed those and its volume. That is a far faster quench than any real one, and a deposited film may be less dense, differently ordered, partly crystalline or of several phases.", "our tests": "We haven't tested the size of the glass's cell, or the speed of its quench.", "lab check": "This method missed its lab check on glasses. r²SCAN (or PBEsol, for one with moments) was off by a factor of 1.5 on average, where our limit for passing is 1.35, against the measured resistivities of 14 amorphous alloys of transition metals with Si, Al or N. It was too low for 12 of them, and sevenfold too low for the richest in Si. It also put two of Ti with Si in the wrong order, among three pairs that differ only in composition. All were of two elements, only one had N, and none had Cu, Ru, Rh, Ir, B, C, O or two transition metals.", "results": {"r²SCAN": {"the residual resistivity, in µΩ·cm": 223, "the same from each cell alone, µΩ·cm": [227, 221, 223], "the same from η of 0.2 to 0.6 eV, µΩ·cm": 219, "states at the Fermi level, per eV and atom": 0.5}, "PBEsol": {"the residual resistivity, in µΩ·cm": 208, "the same from each cell alone, µΩ·cm": [210, 205, 208], "the same from η of 0.2 to 0.6 eV, µΩ·cm": 204, "states at the Fermi level, per eV and atom": 0.55}, "LDA": {"the residual resistivity, in µΩ·cm": 206, "the same from each cell alone, µΩ·cm": [208, 204, 207], "the same from η of 0.2 to 0.6 eV, µΩ·cm": 202, "states at the Fermi level, per eV and atom": 0.55}}, "the methods' range, as % of their mean": 8, "each element's rough share of the states at the Fermi level within the atoms' spheres, in r²SCAN, %": {"Mo": 94, "O": 6}, "the relaxed cells, in PBEsol": {"density, g/cm³": 8.59, "shortest and typical distance from an atom of the first element to the nearest of the second, Å": {"O–O": [2.29, 2.55], "O–Mo": [1.84, 2.02], "Mo–Mo": [2.28, 2.53]}}, "the first cell": {"vectors, Å": [[12.246, 0.0, 0.0], [0.0, 12.246, 0.0], [0.0, 0.0, 12.246]], "atoms, Å": [["O", 9.41, 11.54, 10.82], ["O", 8.01, 9.13, 0.92], ["O", 0.14, 0.81, 5.24], ["O", 8.36, 3.12, 8.18], ["O", 11.75, 0.5, 2.81], ["O", 3.64, 4.13, 3.79], ["O", 1.75, 11.39, 10.24], ["O", 11.49, 10.95, 9.62], ["O", 8.41, 7.05, 3.84], ["O", 0.22, 2.92, 2.08], ["O", 1.0, 10.93, 7.37], ["O", 4.51, 11.79, 10.56], ["O", 2.16, 4.68, 6.5], ["O", 11.17, 10.6, 5.57], ["O", 7.04, 5.1, 2.26], ["O", 6.88, 5.87, 6.13], ["O", 3.39, 9.95, 0.44], ["O", 8.99, 2.77, 2.74], ["O", 10.54, 4.79, 2.25], ["O", 3.85, 2.7, 5.9], ["O", 2.24, 0.95, 6.63], ["O", 11.43, 8.94, 7.99], ["O", 6.38, 2.29, 2.76], ["O", 5.99, 3.22, 7.56], ["O", 2.65, 9.14, 3.11], ["O", 3.0, 6.71, 3.29], ["O", 8.59, 4.67, 4.74], ["O", 11.62, 3.99, 12.15], ["O", 2.89, 7.46, 10.61], ["O", 0.42, 10.48, 3.23], ["O", 8.45, 5.47, 9.17], ["O", 5.08, 9.42, 10.12], ["O", 5.92, 8.28, 5.69], ["O", 5.44, 8.43, 0.99], ["O", 0.72, 8.88, 5.43], ["O", 1.41, 8.83, 9.32], ["O", 7.17, 11.9, 9.29], ["O", 6.16, 4.05, 4.83], ["O", 5.64, 6.88, 3.44], ["O", 7.8, 9.54, 4.08], ["O", 11.85, 9.4, 11.61], ["O", 6.31, 10.92, 0.05], ["O", 1.07, 3.31, 4.67], ["O", 4.28, 5.35, 7.62], ["O", 10.06, 6.11, 11.33], ["O", 7.5, 3.99, 10.81], ["O", 1.48, 8.15, 1.07], ["O", 3.77, 6.4, 0.5], ["O", 8.72, 3.69, 0.47], ["Mo", 11.71, 8.5, 1.23], ["Mo", 7.03, 9.37, 7.04], ["Mo", 0.64, 0.87, 1.16], ["Mo", 5.91, 2.75, 11.04], ["Mo", 1.99, 5.19, 4.41], ["Mo", 0.04, 6.87, 5.4], ["Mo", 5.67, 6.78, 11.9], ["Mo", 2.8, 11.67, 11.89], ["Mo", 9.54, 7.63, 5.46], ["Mo", 10.39, 6.72, 3.07], ["Mo", 8.2, 6.52, 7.5], ["Mo", 5.77, 9.71, 4.21], ["Mo", 3.37, 8.83, 9.05], ["Mo", 6.93, 5.71, 4.02], ["Mo", 11.09, 10.94, 7.63], ["Mo", 9.79, 9.89, 0.04], ["Mo", 9.26, 10.09, 5.46], ["Mo", 6.49, 5.43, 9.89], ["Mo", 3.34, 0.63, 2.1], ["Mo", 8.27, 10.13, 9.82], ["Mo", 1.37, 4.0, 0.63], ["Mo", 2.37, 2.82, 7.45], ["Mo", 3.4, 5.06, 1.99], ["Mo", 8.66, 7.24, 10.09], ["Mo", 4.9, 1.47, 7.11], ["Mo", 7.67, 0.94, 5.49], ["Mo", 3.07, 11.41, 7.36], ["Mo", 9.68, 1.61, 7.61], ["Mo", 10.74, 0.49, 9.67], ["Mo", 9.38, 8.84, 8.06], ["Mo", 4.54, 3.72, 8.93], ["Mo", 4.93, 2.63, 4.11], ["Mo", 11.55, 8.96, 4.01], ["Mo", 11.1, 7.79, 10.66], ["Mo", 4.05, 1.25, 9.58], ["Mo", 0.93, 6.8, 2.59], ["Mo", 6.2, 8.14, 9.07], ["Mo", 4.99, 10.5, 1.56], ["Mo", 11.74, 5.14, 10.32], ["Mo", 9.19, 2.73, 10.98], ["Mo", 9.77, 0.92, 2.98], ["Mo", 6.99, 1.61, 8.43], ["Mo", 1.84, 10.43, 1.68], ["Mo", 10.18, 0.43, 0.18], ["Mo", 10.43, 0.29, 5.53], ["Mo", 0.38, 0.78, 7.36], ["Mo", 9.96, 4.39, 8.14], ["Mo", 5.64, 11.65, 5.92], ["Mo", 11.1, 6.89, 7.92], ["Mo", 6.92, 9.14, 11.41], ["Mo", 8.31, 11.69, 7.5], ["Mo", 3.53, 10.66, 4.11], ["Mo", 12.11, 2.18, 11.25], ["Mo", 10.91, 10.92, 2.19], ["Mo", 1.76, 6.47, 12.06], ["Mo", 2.7, 6.63, 7.0], ["Mo", 2.05, 3.89, 10.0], ["Mo", 0.48, 4.94, 7.57], ["Mo", 1.35, 0.02, 3.65], ["Mo", 11.47, 5.9, 0.8], ["Mo", 7.88, 11.7, 1.14], ["Mo", 0.19, 11.32, 11.55], ["Mo", 9.13, 8.87, 2.68], ["Mo", 7.92, 11.5, 3.61], ["Mo", 7.75, 1.93, 1.31], ["Mo", 5.12, 11.0, 8.69], ["Mo", 6.83, 4.75, 0.42], ["Mo", 4.08, 4.64, 11.68], ["Mo", 11.9, 2.85, 8.8], ["Mo", 7.95, 0.78, 10.92], ["Mo", 10.38, 2.91, 1.22], ["Mo", 1.2, 8.79, 7.36], ["Mo", 4.98, 2.82, 1.34], ["Mo", 3.96, 6.17, 9.51], ["Mo", 9.16, 7.49, 0.43], ["Mo", 3.37, 0.85, 4.91], ["Mo", 2.39, 7.95, 4.87], ["Mo", 2.22, 2.89, 2.89], ["Mo", 4.22, 9.14, 6.54], ["Mo", 5.41, 6.87, 7.13], ["Mo", 11.97, 4.49, 3.65], ["Mo", 1.51, 1.06, 9.76], ["Mo", 4.45, 8.21, 2.69], ["Mo", 2.91, 2.16, 12.04], ["Mo", 5.68, 0.34, 3.01], ["Mo", 10.28, 5.15, 5.76], ["Mo", 11.71, 2.73, 5.9], ["Mo", 1.22, 6.74, 9.44], ["Mo", 5.38, 0.55, 12.17], ["Mo", 9.37, 2.79, 4.78], ["Mo", 7.55, 3.78, 6.33]]}, "run_times": ["melting and quenching, on the learned potential PET-MAD-XS, 3 runs (140 atoms): 825 to 1,929 s each on 4 vCPUs (AMD EPYC, Intel Xeon).", "relaxations with the learned potential PET-MAD, and not DFT, 3 runs (140 atoms): 28 to 49 s each on 4 vCPUs (Intel Xeon).", "PBEsol relaxation, in VASP, 7 runs (140 atoms): 272 to 2,876 s each on 32 vCPUs (AMD EPYC, Intel Xeon).", "r²SCAN single point with optical matrix elements, in VASP, 3 runs (140 atoms): 1,039 to 1,467 s each on 32 vCPUs (AMD EPYC).", "PBEsol single point with optical matrix elements, in VASP, 3 runs (140 atoms): 665 to 1,095 s each on 32 vCPUs (AMD EPYC, Intel Xeon).", "LDA single point with optical matrix elements, in VASP, 3 runs (140 atoms): 595 to 1,030 s each on 32 vCPUs (AMD EPYC, Intel Xeon)."]}